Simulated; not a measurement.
{"formula": "RbV(SO4)2", "space_group": "P-3", "property": "refractive index and optical absorption", "method": {"name": "r²SCAN+U by independent particles, moved to HSE06's gap, without excitons, local fields, phonons or spin–orbit coupling", "program": "dft", "known_error": "We have no test on magnets, and in our tests on 54 other crystals with direct gaps over 1.2 eV, it missed the refractive index measured below the gap by 3% on average."}, "notes": ["In a magnet one shift for all transitions is crude, and those within an ion's own shell, which colour many such crystals, are missing.", "The onsets share the error of HSE06's gap. In our tests on seven magnetic oxides of Ti or V, HSE06's gap was 0.9 to 2.2 eV wider than the measured one.", "The remaining notes are on the crystal's structure and ground state.", "In our tests on oxides, the gap in r²SCAN with a U missed measured ones by 0.5 eV on average, and was about as often too wide as too narrow.", "r²SCAN+U can choose the wrong magnetic order, or give one to a crystal that really has none."], "caution": "Some of these results are doubtful; see the notes after them.", "values": {"refractive_index_at_long_wavelengths": 1.64, "electronic_permittivity": 2.7, "refractive_index_at_589_nm": 1.66, "refractive_index_at_589_nm_by_polarisation": {"across c": 1.67, "along c": 1.66}, "birefringence_at_long_wavelengths": 0.004, "birefringence_at_589_nm": 0.007, "abbe_number": 40, "onset_of_direct_absorption_at_1_per_μm_eV": 3.48, "onset_above_band_gap_eV": 0.21, "onset_of_direct_absorption_at_10_per_μm_eV": 5.06, "direct_absorption_at_589_nm_per_μm": 0, "efficiency_of_an_ideal_solar_cell_0.5_μm_thick_by_direct_absorption_percent": 0.9}, "structure": {"cell": {"a": 4.853, "c": 8.367}, "sites": [["Rb", "1a", 0, 0, 0], ["V", "1b", 0, 0, 0.5], ["S", "2d", "1/3", "2/3", 0.2973], ["O", "2d", "1/3", "2/3", 0.1239], ["O", "6g", 0.0665, 0.3604, 0.3575]], "relaxed_in": "r²SCAN+U (U = 1 eV on V)", "starting_structure": "a calculated one from the Open Quantum Materials Database"}, "ground_state": {"method": "r²SCAN+U", "program": "dft", "energy_above_hull_meV_per_atom": 0, "magnetic_order": "ferromagnetic", "kind_of_order_is_decided_in_this_method": false}, "notes_on_the_results": {"notes": ["Every transition is moved up by 1.67 eV, which makes the least direct gap 3.45 eV, as in HSE06. The band gap in HSE06 is 3.27 eV, and without phonons nothing is absorbed between the two.", "The transition across r²SCAN+U's least direct gap, at L, is forbidden or nearly so: its Kane energy 2|p|²/m is under 0.01 eV. No transition at that point up to 3.0 eV higher has a mean Kane energy of 1 eV.", "Some polarisation reaches 1 per μm at 3.46 eV, but from 3.82 to 4.85 eV none does, and only at 4.95 eV do they all. By axis, it is first reached at 3.46 eV across c and 4.95 eV along c. In between, the strongest absorption falls back to 0.00 per μm, at 4.00 eV.", "Up to 10 eV, the mean ε₂, smoothed by 0.1 eV, has 6 peaks, of which the lowest in energy and the most prominent are 1.7 at 5.2 eV, 1.1 at 6.5 eV, 1.6 at 8.1 eV and 1.5 at 9.0 eV.", "A weaker band lies below the main absorption, and the onset at 1 per μm may be either's.", "The remaining notes are on the crystal's structure and ground state.", "The magnetic order is undecided, since the lowest states are too close to rank with confidence."]}, "run_times": {"this_property": ["HSE06 single point with band energies (12 atoms, 48 k-points, bands at 2 k-points, spin-polarised): 30 s on 16 vCPUs (Intel Xeon).", "r²SCAN+U single point with independent-particle optics (12 atoms, 288 k-points, 84 bands, k·p interpolation between the k-points, spin-polarised): 28 s on 16 vCPUs (Intel Xeon).", "r²SCAN+U single point with independent-particle optics (12 atoms, 288 k-points, 1 k-point for the optics, 23 empty bands, spin-polarised): 39 s on 16 vCPUs (Intel Xeon).", "Together these used 26 vCPU-minutes."]}}